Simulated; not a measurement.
{"conductor": "Au (fcc)", "space_group": "Fm-3m (225)", "shape": "a free-standing wire along [100]", "atoms_in_the_bare_cut's_repeat": "Au32", "nominal_diameter_nm_at_r²SCAN's_lattice": 1.32, "series": ["The wires of Au (fcc) along [100]", "Conductors' bare wires of about 1.25 nm in diameter"], "about": "The ballistic conductance counts the channels that are open along the current, with the atoms at rest. It's the most that this perfect periodic structure could pass, with ideal contacts, and isn't a resistivity: a real line conducts far less once it's longer than a mean free path, and roughness can scatter its surface's states most.", "method": "Plane-wave PAW DFT in VASP, in r²SCAN, PBEsol, RPBE and PBEsol+SOC, at 450 eV, with the datasets Au, about 11 Å of vacuum and no dipole correction. The structure is r²SCAN's, and in PBEsol and RPBE it's scaled evenly to that method's own bulk volume, without being relaxed again. PBEsol+SOC adds spin–orbit coupling to PBEsol's converged potential, without further self-consistency. The self-consistent run, which gives the work function, has a Gaussian smearing of 0.06 eV, and k-points that span 60 Å or more. In its fixed potential we took the bands and their slopes at 42 k-points in r²SCAN, on a mesh that is 3 times as fine near the Fermi level. Our own script then continued each level linearly across its cell of that mesh, found the chemical potential at 300 K, and averaged the number of open channels over the electrons' energies. The bulk's values are calculated likewise, along the same direction. The nominal diameter and cross-section are those of a cylinder that holds the conductor's atoms at the bulk's mean volume for an atom. The excess energy is at 0 K, over as much of the bulk crystal as its atoms make. 1 fΩ m² is 10⁻¹⁵ Ω m², and one quantum is 77.5 µS.", "structure_found_by": "Of the round cuts of about this diameter through the crystal, we took the one that breaks the fewest bonds for its girth, by a count of bonds and not by DFT. It keeps r²SCAN's bulk lattice along its axis, in the shortest repeat. PBEsol relaxed all its atoms, both as cut and from a shaken start with no symmetry. The shaken one ended no lower, to within 9 meV, so r²SCAN then relaxed the other. Longer repeats and other packings weren't searched, so it needn't be the lowest form, and a real wire might reconstruct or break up. r²SCAN's relaxation has 0.1 eV of smearing, and k-points that span 40 Å or more. With those it also tried a start with parallel moments and one with mixed signs. No moment of 0.1 μB stayed that lowers the cell by 3 meV, so the final runs start with no spin.", "tests": "Our sums gave free electrons' exact conductance within 1% in one, two and three dimensions, but they can miscount at a node or a small gap, usually upwards, unless the mesh there is very fine. Several metals' bulk conductances are within about 1% of those that a second code, our DFT code, gave by another method, and CoSi's and CuAl2's within 3%. A finer mesh moved most tested bulks' by at most about 1%. In six wires, of Cu, Ru, Mo, NiAl, CoSi and NbAs, a cutoff of 600 eV, 5 Å more vacuum or denser k-points in the self-consistent run moved r²SCAN's conductance by at most 1.3%, its excess energy by 0.2% and its work function by 0.09 eV (2%). Two other settings matter more. ", "lab_check": "The conductance hasn't been checked against measurements. The work functions missed our check, on 24 clean faces of ten elements, in films of 1.5 nm or more, against Derry, Kern and Worth's recommended values (as arXiv:1902.07811 quotes them). On average r²SCAN's were 0.28 eV (5.9%) off, PBEsol's 0.20 eV (4.2%) and RPBE's 0.41 eV (8.7%), mostly too low, where our mark was 5%. Their changes between faces were 38 to 43% off, against a mark of 35%, though about 89% had the right sign.", "results": {"r²SCAN": {"ballistic_conductance_along": {"[100]": {"in_quanta_of_2e2_over_h": 13.7, "per_area_of_the_cross_section_per_fOhm_m2": 0.778, "the_bulk's_per_fOhm_m2": 0.867, "over_the_bulk's": 0.897, "quanta_with_the_chemical_potential_shifted_by_eV": {"-0.2": 9.51, "-0.1": 10.4, "+0.1": 14.4, "+0.2": 12.8}, "conductivity_over_the_bulk's_if_all_states_had_one_lifetime": 0.698}}, "density_of_states_at_the_chemical_potential_per_eV_and_atom_of_the_conductor": 0.325, "the_bulk's_density_of_states": 0.27, "work_function_eV": 4.99, "excess_energy_eV_per_atom": 0.381, "excess_energy_per_nominal_surface_J_m2": 1.14}, "PBEsol": {"lengths_scaled_by": 0.9891, "ballistic_conductance_along": {"[100]": {"in_quanta_of_2e2_over_h": 13.3, "per_area_of_the_cross_section_per_fOhm_m2": 0.774, "the_bulk's_per_fOhm_m2": 0.883, "over_the_bulk's": 0.876, "quanta_with_the_chemical_potential_shifted_by_eV": {"-0.2": 9.49, "-0.1": 10.6, "+0.1": 14.6, "+0.2": 13.1}, "conductivity_over_the_bulk's_if_all_states_had_one_lifetime": 0.7}}, "density_of_states_at_the_chemical_potential_per_eV_and_atom_of_the_conductor": 0.318, "the_bulk's_density_of_states": 0.284, "work_function_eV": 5.1, "excess_energy_eV_per_atom": 0.426, "excess_energy_per_nominal_surface_J_m2": 1.31}, "RPBE": {"lengths_scaled_by": 1.0173, "ballistic_conductance_along": {"[100]": {"in_quanta_of_2e2_over_h": 13.7, "per_area_of_the_cross_section_per_fOhm_m2": 0.753, "the_bulk's_per_fOhm_m2": 0.839, "over_the_bulk's": 0.898, "quanta_with_the_chemical_potential_shifted_by_eV": {"-0.2": 9.9, "-0.1": 9.94, "+0.1": 14.8, "+0.2": 13.5}, "conductivity_over_the_bulk's_if_all_states_had_one_lifetime": 0.705}}, "density_of_states_at_the_chemical_potential_per_eV_and_atom_of_the_conductor": 0.354, "the_bulk's_density_of_states": 0.295, "work_function_eV": 4.84, "excess_energy_eV_per_atom": 0.246, "excess_energy_per_nominal_surface_J_m2": 0.71}, "PBEsol+SOC": {"lengths_scaled_by": 0.9891, "ballistic_conductance_along": {"[100]": {"in_quanta_of_2e2_over_h": 13.0, "per_area_of_the_cross_section_per_fOhm_m2": 0.754, "the_bulk's_per_fOhm_m2": 0.883, "over_the_bulk's": 0.853, "quanta_with_the_chemical_potential_shifted_by_eV": {"-0.2": 9.76, "-0.1": 10.8, "+0.1": 12.7, "+0.2": 10.3}, "conductivity_over_the_bulk's_if_all_states_had_one_lifetime": 0.659}}, "density_of_states_at_the_chemical_potential_per_eV_and_atom_of_the_conductor": 0.34, "the_bulk's_density_of_states": 0.3}}, "agreement_on_the_conductance_per_area": {"[100]": {"range_across_methods_as_percent_of_their_mean": 3, "it_is": "below the bulk's in every method"}}, "inside_the_wire": {"about": "In r²SCAN. The shares of the conductance along [100] weigh each state by its projections on the atoms' spheres, which favour d orbitals.", "a_bond_joins_atoms_of_the_ideal_cut_within_A": 3.5, "percent_of_the_bulk's_bonds_lost": 22, "mean_change_in_a_bond's_length_percent": -0.7, "widest_distance_across_between_nuclei_A": 11.6, "percent_of_atoms_that_lost_a_bond": 62, "percent_of_the_conductance_on_those": 64}, "structure_in_r²SCAN": {"repeat_A": [[4.1272, 0.0, 0.0]], "currents'_directions": {"[100]": [1.0, 0.0, 0.0]}, "atoms_A": [["Au", 0.0, 4.279, 9.96], ["Au", 2.064, 5.75, 11.431], ["Au", 2.064, 5.75, 8.488], ["Au", 0.0, 7.221, 9.959], ["Au", 2.064, 2.9, 11.37], ["Au", 2.064, 2.899, 8.55], ["Au", 0.0, 4.34, 12.809], ["Au", 0.0, 4.34, 7.109], ["Au", 0.0, 7.16, 12.809], ["Au", 0.0, 7.16, 7.109], ["Au", 2.064, 8.601, 11.369], ["Au", 0.0, 1.114, 9.959], ["Au", 2.064, 8.601, 8.549], ["Au", 2.064, 5.75, 14.596], ["Au", 2.064, 5.75, 5.323], ["Au", 0.0, 1.442, 12.927], ["Au", 0.0, 1.442, 6.992], ["Au", 2.064, 2.782, 14.266], ["Au", 0.0, 10.386, 9.959], ["Au", 2.064, 2.782, 5.653], ["Au", 2.064, 0.163, 11.552], ["Au", 2.064, 0.163, 8.367], ["Au", 2.064, 8.718, 14.266], ["Au", 2.064, 8.718, 5.652], ["Au", 0.0, 10.058, 12.927], ["Au", 0.0, 4.157, 15.546], ["Au", 0.0, 10.058, 6.992], ["Au", 0.0, 4.157, 4.373], ["Au", 0.0, 7.343, 15.545], ["Au", 0.0, 7.343, 4.373], ["Au", 2.064, 11.337, 11.552], ["Au", 2.064, 11.337, 8.367]]}, "run_times": ["r²SCAN relaxation of a bulk crystal, in VASP, 2 runs (1 atoms): 11 to 29 s each on 16 vCPUs (AMD EPYC, Intel Xeon).", "r²SCAN bands of a bulk crystal, in VASP (1 atoms): 140 s on 16 vCPUs (AMD EPYC).", "PBEsol relaxation of a bulk crystal, in VASP, 2 runs (1 atoms): 5 to 12 s each on 16 vCPUs (AMD EPYC).", "PBEsol bands of a bulk crystal, in VASP (1 atoms): 50 s on 16 vCPUs (AMD EPYC).", "RPBE relaxation of a bulk crystal, in VASP, 2 runs (1 atoms): 8 to 11 s each on 16 vCPUs (AMD EPYC).", "RPBE bands of a bulk crystal, in VASP (1 atoms): 76 s on 16 vCPUs (Intel Xeon).", "PBEsol bands with spin–orbit coupling of a bulk crystal, in VASP (1 atoms): 169 s on 16 vCPUs (Intel Xeon).", "PBEsol relaxation of a wire, in VASP, 2 runs (32 atoms): 805 to 1,277 s each on 32 vCPUs (AMD EPYC, Intel Xeon).", "r²SCAN relaxation of a wire, in VASP (32 atoms): 1,515 s on 32 vCPUs (Intel Xeon).", "r²SCAN single point of a wire, in VASP, 2 runs (32 atoms): 874 to 919 s each on 32 vCPUs (AMD EPYC, Intel Xeon).", "r²SCAN bands of a wire, in VASP (32 atoms): 2,202 s on 32 vCPUs (Intel Xeon).", "r²SCAN single point of a bulk crystal, in VASP (1 atoms): 58 s on 16 vCPUs (AMD EPYC).", "PBEsol bands of a wire, in VASP (32 atoms): 1,407 s on 32 vCPUs (AMD EPYC).", "PBEsol single point of a bulk crystal, in VASP (1 atoms): 14 s on 16 vCPUs (AMD EPYC).", "RPBE bands of a wire, in VASP (32 atoms): 1,984 s on 32 vCPUs (AMD EPYC).", "RPBE single point of a bulk crystal, in VASP (1 atoms): 17 s on 16 vCPUs (Intel Xeon).", "PBEsol bands with spin–orbit coupling of a wire, in VASP (32 atoms): 7,390 s on 32 vCPUs (AMD EPYC)."]}